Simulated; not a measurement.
{"formula": "Ge(SeO3)2", "space_group": "Pa-3", "property": "point defect", "of": {"defect": "Al on Ge's site"}, "method": {"name": "HSE06 supercell at one k-point, with the atoms held where r²SCAN left them after a search in PBEsol, and corrected for its size", "program": "VASP 6.6.1, with our DFT code for the band gap and the permittivities, and pydefect 0.10.1 for the correction", "known_error": "Only two deep acceptors' levels were checked, which were 0.06 and 0.13 eV deeper than measured; it binds localised holes less deeply than our study in r²SCAN, by up to 2 eV in the widest gaps."}, "notes": ["This Al has no valence electron left to give once the defect's charge is −1, so at +1 the further holes are on the host's atoms. Only the nearest neighbours are listed, so longer bonds may be left out.", "The remaining notes are on the crystal's structure and ground state.", "The gap in r²SCAN is typically 20 to 30% too narrow, by our tests."], "caution": "Some of these results are doubtful; see the notes after them.", "structure": {"cell": {"a": 7.799}, "sites": [["Ge", "4a", 0, 0, 0], ["Se", "8c", 0.3297, 0.3297, 0.3297], ["O", "24d", 0.0279, 0.7384, 0.4699]], "relaxed_in": "r²SCAN", "starting_structure": "a calculated one from the Materials Project"}, "values": {"host_band_gap_eV": 5.09, "stable_charges": [1, -1], "further_charges_may_be_stable": true, "transition_levels": [{"charges": "+1/-1", "above_valence_band_eV": 0.75, "below_conduction_band_eV": 4.34}]}, "ground_state": {"method": "r²SCAN", "program": "our DFT code", "energy_above_hull_meV_per_atom": 5, "magnetic_order": "none"}, "notes_on_the_results": {"notes": ["Charges from +3 to −1 were calculated, in a supercell of 72 atoms whose images lie 11.0 Å apart. There, at one mean-value k-point, away from Γ, VASP relaxed 17 defect structures with PBEsol, and then, with r²SCAN, the best at each charge that the defect held. A relaxation stops, often at its first step in the second functional, once it is predicted to gain under 4 meV more in the first or 8 meV in the second, and that gain is counted. One that runs out of steps may have up to 50 meV left. The size correction (after Kumagai and Oba) uses a static permittivity of 7.7.", "VASP then ran HSE06 on four of the defect's structures and on the perfect cell, with the atoms held. Those are the states that were stable in r²SCAN or might become so, and the hybrid hasn't tested any other charge. The valence-band top is the perfect cell's highest level, moved by r²SCAN's step from its k-point to the true top, and the gap of 5.1 eV is HSE06's by our DFT code.", "As the Fermi level rises through the gap, the defect's charge goes from +1 to −1. (+1/−1) lies 0.75 eV above the valence-band top and 4.34 eV below the conduction-band bottom. It takes more than one electron at once, but there the charge 0 lies 0.01 eV higher, so near that a negative U isn't shown.", "Counting from the valence-band top, the study from r²SCAN's energies, in the same gap, has (+1/0) unsettled at 0.16 eV; (0/−1) at 1.31 eV. That study's energy at a charge of 0 isn't plain r²SCAN's, whose self-interaction tends to spread a carrier. The trapped hole's energy is taken from its orbital, as calculated in the same structure without that carrier.", "At a charge of −1, it has 6 O at 1.88 Å, where Ge had 6 O at 1.89 Å. At a charge of +1, it has 6 O at 1.79 to 2.10 Å, where Ge had 6 O at 1.89 Å, and one O atom has moved 1.2 Å off its site, and two O have formed a bond of 1.48 Å.", "At a charge of +1, HSE06 leaves a force of 0.9 eV/Å, net of any in the perfect cell, on an atom, so that state might gain up to some tenths of an eV by relaxing. With self-interaction taken out, the study in r²SCAN traps a hole 1.31 eV from the valence-band top, at a charge of 0. Methods can differ by half an eV or more on such a carrier, even on one structure.", "HSE06 often makes so wide a gap too narrow, by a few tenths of an eV or, in the widest, by over 2 eV, so levels may lie further from one edge or both than is given, and one just inside the true gap may be missed.", "The remaining notes are on the crystal's structure and ground state.", "The crystal lies 5 meV per atom above another structure of this formula, one from the Materials Project in space group P2_1/c."]}, "run_times": {"this_property": ["Our DFT code, r²SCAN single point (36 atoms, 3×3×3 k-mesh): 11 s on 4 vCPUs (AMD EPYC).", "Our DFT code, HSE06 single point with band energies (36 atoms, 3×3×3 k-mesh, bands at 1 k-point): 56 s on 16 vCPUs (AMD EPYC).", "Our DFT code, r²SCAN single point with band energies (36 atoms, 54 k-points, bands at 4 k-points): 21 s on 4 vCPUs (AMD EPYC).", "Our DFT code, r²SCAN DFPT Γ-point phonons, permittivity and Born charges with their ground state (36 atoms, 3×3×3 k-mesh, further k-points of its own for the field's response): 76 s on 16 vCPUs (AMD EPYC).", "pydefect, finite-size charge corrections, 27 runs: 2 to 5 s each on 4 vCPUs, summing to 76 s.", "Its runs, timed or not, include those on the perfect crystal, and the semilocal search for the defect's structures."]}}